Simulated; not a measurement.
{"formula": "Y5ScN6", "space_group": "C2/m", "property": "Seebeck coefficient against doping and temperature", "of": {"carriers": "holes"}, "method": {"name": "Boltzmann equation at a constant relaxation time, on HSE06's bands with spin–orbit coupling, as our own script fitted them to its levels and r²SCAN's", "program": "The DFT code and BoltzTraP2 26.3.1", "known_error": "In our tests on 16 doped crystals with gaps under 1 eV in r²SCAN, it missed 66 measured coefficients by 20 μV/K in the median, and nine in ten by under 70."}, "notes": ["BoltzTraP2 interpolated the bands from 541 k-points that symmetry leaves distinct, and misses further points near the edges by about 1 meV.", "Each mass is that of one parabolic band with as many holes and the same conductivity or Seebeck coefficient. Those are of the holes alone, and count the undoped crystal's own among them.", "The values without an axis are for grains of all orientations side by side. In so low a symmetry the axes are the conductivity's principal ones, which are found anew at each doping and temperature.", "While one sign of carrier conducts, the coefficient depends on how the relaxation time changes with energy, and not on its length. The second set of values has scattering in proportion to the density of states, which in doped crystals missed measurements by more, nearly always falling short, and sometimes had the wrong sign.", "Doping only moves the Fermi level in the static crystal's bands, which is crude at 10²¹ per cm³. Phonon drag and polarons are left out, and whether the crystal can be so doped or so heated isn't calculated."], "caution": "Some of these results are doubtful; see the notes after them.", "values": {"net_doping_per_cm3": [1e+18, 1e+19, 1e+20, 1e+21], "seebeck_coefficient_microvolt_per_K": {"300 K": [490, 297, 138, 41], "600 K": [606, 409, 223, 83], "900 K": [619, 474, 282, 125]}, "seebeck_coefficient_with_scattering_by_density_of_states_microvolt_per_K": {"300 K": [414, 224, 82, 18], "600 K": [527, 332, 157, 39], "900 K": [493, 394, 208, 60]}, "seebeck_coefficient_by_axis_microvolt_per_K": {"best conducting": {"300 K": [485, 292, 136, 40], "600 K": [603, 406, 222, 83], "900 K": [620, 472, 281, 126]}, "second": {"300 K": [493, 299, 139, 42], "600 K": [607, 410, 225, 85], "900 K": [620, 475, 283, 125]}, "third": {"300 K": [494, 300, 140, 40], "600 K": [607, 410, 224, 82], "900 K": [618, 474, 282, 125]}}, "conductivity_over_relaxation_time_1e18_per_ohm_m_s": {"300 K": [0.053, 0.53, 5.1, 49], "600 K": [0.051, 0.51, 5.0, 48], "900 K": [0.052, 0.5, 4.9, 47]}, "conductivity_over_relaxation_time_by_axis_1e18_per_ohm_m_s": {"best conducting": {"300 K": [0.057, 0.56, 5.2, 50], "600 K": [0.053, 0.53, 5.2, 49], "900 K": [0.054, 0.51, 5.1, 48]}, "second": {"300 K": [0.051, 0.51, 5.0, 49], "600 K": [0.05, 0.5, 5.0, 48], "900 K": [0.051, 0.49, 4.9, 47]}, "third": {"300 K": [0.051, 0.5, 4.9, 48], "600 K": [0.05, 0.5, 4.9, 47], "900 K": [0.051, 0.49, 4.8, 45]}}, "undoped_seebeck_coefficient_microvolt_per_K": {"600 K": -359, "900 K": -242}, "undoped_seebeck_coefficient_with_scattering_by_density_of_states_microvolt_per_K": {"600 K": -599, "900 K": -444}, "undoped_seebeck_coefficient_by_axis_microvolt_per_K": {"best conducting": {"600 K": -339, "900 K": -231}, "second": {"600 K": -369, "900 K": -245}, "third": {"600 K": -369, "900 K": -250}}, "undoped_conductivity_over_relaxation_time_1e18_per_ohm_m_s": {"600 K": 0.00034, "900 K": 0.019}, "undoped_conductivity_over_relaxation_time_by_axis_1e18_per_ohm_m_s": {"best conducting": {"600 K": 0.00034, "900 K": 0.019}, "second": {"600 K": 0.00034, "900 K": 0.019}, "third": {"600 K": 0.00034, "900 K": 0.019}}, "undoped_carriers_of_each_sign_per_cm3": {"600 K": 2200000000000000.0, "900 K": 1.3e+17}, "fermi_level_below_the_valence_band_top_eV": {"300 K": [-0.08, -0.01, 0.07, 0.3], "600 K": [-0.22, -0.1, 0.04, 0.28], "900 K": [-0.39, -0.21, -0.02, 0.26]}, "conductivity_mass_in_electron_masses": {"300 K": [0.53, 0.54, 0.56, 0.58], "600 K": [0.55, 0.55, 0.56, 0.59], "900 K": [0.57, 0.57, 0.57, 0.6]}, "seebeck_mass_in_electron_masses": {"300 K": [0.98, 1.0, 1.2, 1.4], "600 K": [1.2, 1.2, 1.3, 1.5], "900 K": [1.3, 1.3, 1.4, 1.6]}, "highest_power_factor_over_relaxation_time_1e10_W_per_m_K2_s": {"300 K": 11, "600 K": 34, "900 K": 73}, "doping_at_that_power_factor_per_cm3": {"300 K": 3e+20, "600 K": 5e+20, "900 K": 1e+21}, "seebeck_coefficient_at_that_power_factor_microvolt_per_K": {"300 K": 90, "600 K": 116, "900 K": 125}, "with_a_coefficient_of_at_least_100_microvolt_per_K": {"highest_power_factor_over_relaxation_time_1e10_W_per_m_K2_s": {"300 K": 11}, "doping_at_that_power_factor_per_cm3": {"300 K": 2e+20}, "seebeck_coefficient_at_that_power_factor_microvolt_per_K": {"300 K": 101}}, "gap_of_these_bands_eV": 1.05}, "structure": {"cell": {"a": 5.923, "b": 10.26, "c": 5.92, "beta": 109.47}, "sites": [["Y", "2a", 0, 0, 0], ["Y", "4g", 0, 0.335, 0], ["Y", "4h", 0, 0.1669, 0.5], ["Sc", "2d", 0, 0.5, 0.5], ["N", "4i", 0.2568, 0, 0.7452], ["N", "8j", 0.2443, 0.3375, 0.7455]], "relaxed_in": "r²SCAN", "starting_structure": "a calculated one from the Alexandria database"}, "ground_state": {"method": "r²SCAN", "program": "dft", "energy_above_hull_meV_per_atom": 35, "magnetic_order": "none"}, "notes_on_the_results": {"notes": ["The bands are r²SCAN's, corrected by a fit to HSE06's own levels at 44 k-points. Near the edges the fit misses a point that is left out of it by about 2 meV, on average.", "The bands have a gap of 1.05 eV, against a gap of 0.52 eV in r²SCAN with spin–orbit coupling.", "Within 0.3 eV of their top, the valence bands have maxima at Γ (one valley, shared by 2 bands) and at Γ (one valley, 0.07 eV lower).", "The undoped crystal's own electrons and holes change the coefficient by 10 μV/K or more up to 10¹⁸ per cm³ at 900 K, and the second set's often at heavier doping and lower temperature too. Those values hang on the gap, and on giving electrons and holes the same relaxation time.", "The undoped values hang on the gap, and the coefficient above all on the assumption that electrons and holes have the same relaxation time. At 600 K they hold only for a perfect crystal, since a real one's defects can outnumber so few carriers. At 300 K the gap is too wide for the sums to give them.", "The highest power factor is sought among the dopings of 10¹⁷ to 10²¹ per cm³ that give the coefficient the carriers' own sign, and leave the Fermi level within 0.5 eV of the gap. At 900 K it is still rising at one of those limits. At 300 K its coefficient is under 100 μV/K in size, so the carriers' own conduction of heat would leave a poor thermoelectric.", "The remaining notes are on the crystal's structure and ground state.", "At its size, the gap in r²SCAN is typically 20 to 40% too narrow, by our tests, and can be under half the real one."]}, "run_times": {"this_property": ["r²SCAN+SOC single point with band energies, 7 runs (12 atoms, 5×5×5 k-mesh): from 13 s (bands at 4 k-points) to 34 s (bands at 123 k-points) on 16 vCPUs (AMD EPYC), summing to 2.9 min.", "Gaussian-process model of a hybrid's correction to the bands, 3 runs: 1 to 2 s each on 4 vCPUs (AMD EPYC), summing to 5 s.", "HSE06+SOC single point with band energies, 2 runs (12 atoms, 3×3×3 k-mesh, light settings): 73 s (bands at 15 k-points) and 93 s (bands at 19 k-points) on 16 vCPUs (AMD EPYC).", "BoltzTraP2, band interpolation and Boltzmann transport (12 atoms, 9 bands, 541 irreducible k-points): 7 s on 4 vCPUs (AMD EPYC).", "BoltzTraP2, band interpolation and search for valleys (12 atoms, 9 bands, 541 irreducible k-points): 5 s on 4 vCPUs (AMD EPYC).", "Together these used 92 vCPU-minutes."]}}